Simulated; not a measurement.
{"formula": "RbTl2IrBr6", "space_group": "Pmmn", "property": "orbital make-up of the electronic states", "method": {"name": "r²SCAN+rVV10, with Löwdin's projections of the states", "program": "our DFT code", "known_error": "In our tests on 61 crystals, our DFT code and VASP agreed within 0.05 eV on a centre and 1 point on a share nine times in ten, but another choice of orbitals often changes a share by 10 to 60% of itself, and typically moves a centre by 0.1 eV, or by 0.3 for an early metal's d and 0.7 for a metal's p."}, "notes": ["Our DFT code projects the states on free atoms' orbitals, made orthogonal by Löwdin's method, and our own script averages over energy, so counts and shares are approximate.", "A shell's centre is the mean energy of the middle 80% of its filled states, over all its element's atoms, and its marks are the means around their 10% and 90% points. Its count includes its share of the bonds, so a formally empty shell has one too.", "Energies are from the valence-band top, and states are counted down to −12 eV, or −17 for Rb 4p, Tl 6s, Tl 6p and Br 4p. A shell may have gaps between its marks, so its centre is a mean and needn't be a level. Weight in a distant band can pull a mark far out, and the centre too.", "The shares of the highest filled and the lowest empty state are means over any states that are degenerate with them. Those within 0.3 eV can differ, since a flatter band nearby can outweigh that state.", "The rest of the states lies in shells that aren't named, such as most elements' outer s, or in no orbital, as between the atoms. Most metals' empty p shells aren't projected on, so their neighbours' counts and shares take in part of that weight.", "These states are calculated without spin–orbit coupling, which would split Br 4p, Ir 5d, Rb 4p and Tl 6p.", "The remaining notes are on the crystal's structure and ground state.", "In our tests on compounds of Rh, Ir, Pd, Pt or Au with oxygen or a halogen, the gap in r²SCAN+rVV10 was typically 30 to 50% narrower than HSE06's, which may itself be too wide.", "With spin–orbit coupling a gap in r²SCAN+rVV10 is usually too narrow, so it needn't be nearer the real one than the gap without."], "structure": {"origin_choice": 2, "cell": {"a": 7.246, "b": 10.982, "c": 9.128}, "sites": [["Rb", "2a", 0.25, 0.25, 0.1686], ["Tl", "4e", 0.25, 0.0502, 0.6641], ["Ir", "2b", 0.25, 0.75, 0.3187], ["Br", "4e", 0.25, 0.5236, 0.3193], ["Br", "4f", 0.506, 0.25, 0.8719], ["Br", "4f", 0.5078, 0.25, 0.4864]], "relaxed_in": "r²SCAN+rVV10", "starting_structure": "a calculated one from the Alexandria database"}, "values": {"filled_shells": {"Rb 4p": {"electrons_per_atom": 6.0, "centre_eV": -10.74, "lower_mark_eV": -10.8, "upper_mark_eV": -10.7}, "Tl 6s": {"electrons_per_atom": 2.0, "centre_eV": -4.12, "lower_mark_eV": -5.3, "upper_mark_eV": -1.3}, "Tl 6p": {"electrons_per_atom": 0.8, "centre_eV": null, "lower_mark_eV": null, "upper_mark_eV": -0.7}, "Ir 5d": {"electrons_per_atom": 7.6, "centre_eV": -2.11, "lower_mark_eV": -4.5, "upper_mark_eV": -0.1}, "Br 4p": {"electrons_per_atom": 5.4, "centre_eV": -2.48, "lower_mark_eV": -4.7, "upper_mark_eV": -0.9}}, "shares_within_0.3_eV_of_the_valence_band_top_percent": {"Ir 5d": 57, "Br 4p": 37, "Tl 6s": 3, "Tl 6p": 2, "the rest": 1}, "shares_within_0.3_eV_of_the_conduction_band_bottom_percent": {"Ir 5d": 49, "Br 4p": 34, "Tl 6p": 1, "the rest": 15}, "shares_of_the_highest_filled_state_percent": {"Ir 5d": 52, "Br 4p": 42, "Tl 6s": 5, "the rest": 1}, "shares_of_the_lowest_empty_state_percent": {"Ir 5d": 50, "Br 4p": 29, "Tl 6p": 1, "the rest": 20}}, "ground_state": {"method": "r²SCAN+rVV10", "program": "our DFT code", "energy_above_hull_meV_per_atom": 67, "magnetic_order": "none"}, "notes_on_the_results": {"notes": ["Part of Tl 6p lies far down, among the s bands, which pull its lower mark down to −14.9 eV, and can pull its centre too, which comes out at −4.37 eV, so neither is given as a value.", "The highest energy at which Rb 4p holds most of the states is −10.71 eV, and the next band begins 0.10 eV above that."]}, "run_times": {"this_property": ["Our DFT code, r²SCAN+rVV10 single point with density of states (20 atoms, 36 k-points, 240-point k-mesh for the density of states): 80 s on 16 vCPUs (Intel Xeon)."]}}